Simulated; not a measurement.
{"series": "Atoms on a site of Mo, beside P on a site of Te, in monolayer MoTe₂", "what_changes": "what is put in", "about": "These values are gathered from the members' own records, and the series may have further members that aren't given here. A pair of members is compared in the methods that have both. The methods disagree on it if two put it in opposite orders, each by more than any stated margin, and it's otherwise too close to tell if one is within that margin. Signs are counted likewise. A percentage is null where the mean size is within the margin. Agreement between methods doesn't show that they're right.", "quantities": [{"quantity": "the neutral defect's formation energy, with every element from its own phase, in eV", "methods_and_checks": ["Plane-wave DFT, of single defects or pairs in free-standing monolayers, in cells of 72 to 252 sites at Γ, with no spin–orbit coupling. Each charge's lowest shape and spin was searched for, and charged cells are corrected to a lone defect. HSE06, r²SCAN+rVV10 and rev-vdW-DF2 are relaxed on their own lattices. The screened hybrid, whose exact exchange follows the sheet's screening, is a single point on HSE06's structure. X_Y is X on a site of Y, v a vacancy, ad an adatom and i an interstitial. The levels missed their lab check, by about 15% of the gap against 12 that were measured on substrates, and ordered those no better than chance. HSE06's type of doping was right in 24 of 26 cases. No formation energy was checked against a measurement."], "members": [{"member": "V_Mo–P_Te", "note": "Its reservoir is a metal that HSE06 suits poorly.", "HSE06": 0.36, "r²SCAN+rVV10": 0.37, "rev-vdW-DF2": 0.35}, {"member": "Nb_Mo–P_Te", "HSE06": -0.09, "r²SCAN+rVV10": -0.08, "rev-vdW-DF2": -0.02}, {"member": "Re_Mo–P_Te", "note": "Its reservoir is a metal that HSE06 suits poorly.", "HSE06": 1.09, "r²SCAN+rVV10": 1.18, "rev-vdW-DF2": 1.04}], "agreement": {"margin": 0.1, "all methods": {"on_each_member's_sign": {"agree": 2, "disagree": 0, "too_close_to_tell": 1}, "on_each_pair's_order": {"agree": 3, "disagree": 0}}, "r²SCAN+rVV10 against HSE06": {"on_each_member's_sign": {"agree": 2, "disagree": 0, "too_close_to_tell": 1}, "on_each_pair's_order": {"agree": 3, "disagree": 0}, "mean_difference": 0.0367, "mean_absolute_difference_as_percent_of_the_mean_size": 7.1, "mean_absolute_difference_in_changes_between_members_as_percent_of_their_mean_size": 6.8}, "rev-vdW-DF2 against HSE06": {"on_each_member's_sign": {"agree": 2, "disagree": 0, "too_close_to_tell": 1}, "on_each_pair's_order": {"agree": 3, "disagree": 0}, "mean_difference": 0.00333, "mean_absolute_difference_as_percent_of_the_mean_size": 8.4, "mean_absolute_difference_in_changes_between_members_as_percent_of_their_mean_size": 10.2}}}, {"quantity": "the (+1/0) level, in eV above the middle of each method's own gap", "methods_and_checks": ["Plane-wave DFT, of single defects or pairs in free-standing monolayers, in cells of 72 to 252 sites at Γ, with no spin–orbit coupling. Each charge's lowest shape and spin was searched for, and charged cells are corrected to a lone defect. HSE06, r²SCAN+rVV10 and rev-vdW-DF2 are relaxed on their own lattices. The screened hybrid, whose exact exchange follows the sheet's screening, is a single point on HSE06's structure. X_Y is X on a site of Y, v a vacancy, ad an adatom and i an interstitial. The levels missed their lab check, by about 15% of the gap against 12 that were measured on substrates, and ordered those no better than chance. HSE06's type of doping was right in 24 of 26 cases. No formation energy was checked against a measurement."], "members": [{"member": "V_Mo–P_Te", "note": "HSE06's gap is 1.57 eV.", "HSE06": -0.83, "screened hybrid": -0.76, "r²SCAN+rVV10": -0.75, "rev-vdW-DF2": -0.75}, {"member": "Nb_Mo–P_Te", "note": "HSE06's gap is 1.57 eV.", "HSE06": -0.9, "screened hybrid": -0.83, "r²SCAN+rVV10": -0.78}, {"member": "Re_Mo–P_Te", "note": "HSE06's gap is 1.57 eV.", "HSE06": -0.81, "screened hybrid": -0.77, "r²SCAN+rVV10": -0.74, "rev-vdW-DF2": -0.78}], "agreement": {"margin": 0.1, "all methods": {"on_each_member's_sign": {"agree": 3, "disagree": 0}, "on_each_pair's_order": {"agree": 0, "disagree": 0, "too_close_to_tell": 3}}, "screened hybrid against HSE06": {"on_each_member's_sign": {"agree": 3, "disagree": 0}, "on_each_pair's_order": {"agree": 0, "disagree": 0, "too_close_to_tell": 3}, "mean_difference": 0.06, "mean_absolute_difference_as_percent_of_the_mean_size": 7.1, "mean_absolute_difference_in_changes_between_members_as_percent_of_their_mean_size": null}, "r²SCAN+rVV10 against HSE06": {"on_each_member's_sign": {"agree": 3, "disagree": 0}, "on_each_pair's_order": {"agree": 0, "disagree": 0, "too_close_to_tell": 3}, "mean_difference": 0.09, "mean_absolute_difference_as_percent_of_the_mean_size": 10.6, "mean_absolute_difference_in_changes_between_members_as_percent_of_their_mean_size": null}, "rev-vdW-DF2 against HSE06": {"on_each_member's_sign": {"agree": 2, "disagree": 0}, "on_each_pair's_order": {"agree": 0, "disagree": 0, "too_close_to_tell": 1}, "mean_difference": 0.055, "mean_absolute_difference_as_percent_of_the_mean_size": 6.7, "mean_absolute_difference_in_changes_between_members_as_percent_of_their_mean_size": null}}}, {"quantity": "the (0/-1) level, in eV above the middle of each method's own gap", "methods_and_checks": ["Plane-wave DFT, of single defects or pairs in free-standing monolayers, in cells of 72 to 252 sites at Γ, with no spin–orbit coupling. Each charge's lowest shape and spin was searched for, and charged cells are corrected to a lone defect. HSE06, r²SCAN+rVV10 and rev-vdW-DF2 are relaxed on their own lattices. The screened hybrid, whose exact exchange follows the sheet's screening, is a single point on HSE06's structure. X_Y is X on a site of Y, v a vacancy, ad an adatom and i an interstitial. The levels missed their lab check, by about 15% of the gap against 12 that were measured on substrates, and ordered those no better than chance. HSE06's type of doping was right in 24 of 26 cases. No formation energy was checked against a measurement."], "members": [{"member": "V_Mo–P_Te", "note": "HSE06's gap is 1.57 eV.", "HSE06": 0.18, "screened hybrid": 0.12, "r²SCAN+rVV10": 0.15, "rev-vdW-DF2": 0.16}, {"member": "Nb_Mo–P_Te", "note": "HSE06's gap is 1.57 eV.", "HSE06": -0.05, "screened hybrid": -0.08, "r²SCAN+rVV10": -0.04, "rev-vdW-DF2": -0.01}, {"member": "Re_Mo–P_Te", "note": "HSE06's gap is 1.57 eV.", "HSE06": 0.63, "screened hybrid": 0.69, "r²SCAN+rVV10": 0.66, "rev-vdW-DF2": 0.71}], "agreement": {"margin": 0.1, "all methods": {"on_each_member's_sign": {"agree": 2, "disagree": 0, "too_close_to_tell": 1}, "on_each_pair's_order": {"agree": 3, "disagree": 0}}, "screened hybrid against HSE06": {"on_each_member's_sign": {"agree": 2, "disagree": 0, "too_close_to_tell": 1}, "on_each_pair's_order": {"agree": 3, "disagree": 0}, "mean_difference": -0.01, "mean_absolute_difference_as_percent_of_the_mean_size": 17.4, "mean_absolute_difference_in_changes_between_members_as_percent_of_their_mean_size": 17.6}, "r²SCAN+rVV10 against HSE06": {"on_each_member's_sign": {"agree": 2, "disagree": 0, "too_close_to_tell": 1}, "on_each_pair's_order": {"agree": 3, "disagree": 0}, "mean_difference": 0.00333, "mean_absolute_difference_as_percent_of_the_mean_size": 8.1, "mean_absolute_difference_in_changes_between_members_as_percent_of_their_mean_size": 8.8}, "rev-vdW-DF2 against HSE06": {"on_each_member's_sign": {"agree": 2, "disagree": 0, "too_close_to_tell": 1}, "on_each_pair's_order": {"agree": 3, "disagree": 0}, "mean_difference": 0.0333, "mean_absolute_difference_as_percent_of_the_mean_size": 16.3, "mean_absolute_difference_in_changes_between_members_as_percent_of_their_mean_size": 14.7}}}]}